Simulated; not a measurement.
{"formula": "Zn2V3O8", "space_group": "P1", "property": "a calculation that gave no result", "of": {"calculation": "a slab", "settings": {"faces": 3, "most_electrons": 3000, "hybrid_electrons": 1650, "states": true, "thickness": 12, "hybrid": true}, "face": "(1 0 1)"}, "method": {"name": "a slab, for the crystal as relaxed in r²SCAN+U (U = 1 eV on V)", "program": "dft"}, "notes": ["Those differ slightly, which adds to the error of any difference between the runs, and can by itself fail a check.", "The remaining notes are on the crystal's structure and ground state.", "r²SCAN+U can choose the wrong magnetic order, or give one to a crystal that really has none.", "A U can give moments to a compound with one d electron that really has none, as it does the metal SrVO₃, and VO₂, whose ions really pair.", "With a U, an order of the d orbitals can distort a crystal far more than it really does."], "caution": "The crystal's structure or ground state is in some doubt; see the notes after the results.", "structure": {"cell": {"a": 4.987, "b": 5.876, "c": 5.894, "alpha": 60.18, "beta": 89.2, "gamma": 72.54}, "sites": [["Zn", "1a", 0, 0, 0], ["Zn", "1a", 0.2793, 0.2439, 0.3809], ["V", "1a", 0.1148, 0.644, 0.677], ["V", "1a", 0.6235, 0.6022, 0.9562], ["V", "1a", 0.6321, 0.6177, 0.4164], ["O", "1a", 0.392, 0.4197, 0.5555], ["O", "1a", 0.3928, 0.8435, 0.5782], ["O", "1a", 0.3993, 0.4041, 0.0271], ["O", "1a", 0.42, 0.8452, 0.0694], ["O", "1a", 0.8636, 0.4021, 0.2879], ["O", "1a", 0.8798, 0.8292, 0.3446], ["O", "1a", 0.8825, 0.4028, 0.7869], ["O", "1a", 0.8982, 0.8279, 0.8132]], "relaxed_in": "r²SCAN+U (U = 1 eV on V)", "starting_structure": "a calculated one from the Alexandria database"}, "ground_state": {"method": "r²SCAN+U", "program": "dft", "energy_above_hull_meV_per_atom": 30, "magnetic_order": "ferrimagnetic"}, "notes_on_the_results": {"notes": ["The slab of (1 0 1) gave no values. A run needed more time or memory than it was given.", "The remaining notes are on the crystal's structure and ground state.", "The crystal's relaxation began in space group C2/m with 13 atoms in the primitive cell, and didn't keep that symmetry.", "Against the structure on which the magnetic orders were first compared, the lowest one's relaxation strains the crystal by up to 1.6% and shifts atoms by up to 0.14 Å."]}, "run_times": {"this_calculation": ["The learned potential PET-OMat, first guess at the structure, which DFT may not use (26 atoms): 14 s on 4 vCPUs (AMD EPYC).", "The learned potential PET-OMat, screening and relaxations of candidate slabs, 7 runs: from 7 s (at most 96 atoms) to 4.7 min (at most 96 atoms, 7 faces) on 16 vCPUs, summing to 17 min.", "r²SCAN+U single point, 17 runs (spin-polarised): from 22 s (26 atoms, 48 k-points) to 24 min (156 atoms, 6 k-points, cell with vacuum) on 16 vCPUs (AMD EPYC), summing to 72 min.", "r²SCAN+U single point, 5 runs (spin-polarised, cell with vacuum): from 7.2 min (130 atoms, 8 k-points) to 2.8 h (156 atoms, 42 k-points) on 32 vCPUs, summing to 6.9 h.", "r²SCAN+U relaxation in a fixed cell, 7 runs (spin-polarised): from 59 s (26 atoms, 48 k-points, 7 steps) to 14 min (130 atoms, 12 k-points, cell with vacuum, 8 steps) on 16 vCPUs (AMD EPYC), summing to 51 min.", "r²SCAN+U single point, 3 runs (spin-polarised, cell with vacuum): from 24 min (130 atoms, 8 k-points) to 96 min (156 atoms, 6 k-points) on 32 vCPUs (AMD EPYC), summing to 2.4 h.", "r²SCAN+U single point, out of memory (156 atoms, 40 k-points, spin-polarised, cell with vacuum): 2.1 min on 32 vCPUs (Intel Xeon).", "r²SCAN+U relaxation in a fixed cell, with its SCF unconverged (78 atoms, 6 k-points, spin-polarised, cell with vacuum): 14 min on 16 vCPUs (AMD EPYC).", "r²SCAN+U relaxation in a fixed cell (78 atoms, 6 k-points, spin-polarised, cell with vacuum, 22 steps): 2.7 h on 32 vCPUs (AMD EPYC).", "r²SCAN+U single point with band energies, 2 runs (130 atoms, 15 k-points, bands at 17 k-points, spin-polarised, cell with vacuum): 10 to 11 min each on 16 vCPUs (AMD EPYC).", "r²SCAN+U single point with band energies (13 atoms, 64 k-points, bands at 1 k-point, spin-polarised): 34 s on 4 vCPUs (AMD EPYC).", "HSE06 single point with band energies (13 atoms, 64 k-points, bands at 5 k-points, spin-polarised): 87 s on 16 vCPUs (AMD EPYC).", "HSE06 single point, 2 runs (78 atoms, 6 k-points, spin-polarised, cell with vacuum): 79 min to 1.8 h each on 32 vCPUs (AMD EPYC).", "Together these used 533 vCPU-hours."]}}